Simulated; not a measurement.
{"molecule": "Cu(vtms)", "what": "How (vinyltrimethylsilane)copper ionises, takes up an electron and breaks into ions, in the gas", "formula": "C5H12CuSi", "ligands": {"vtms": "vinyltrimethylsilane"}, "about": "Each species is calculated as one molecule in vacuum, in its lowest form found. Molecules are chosen to fill series, and some have never been made.", "series": ["The ions of CuL (L neutral), in the gas", "Ions by the loss of L from CuL (L neutral), in the gas"], "method": {"program": "PySCF 2.15.1, with density fitting. Our own code converges most of its orbitals, by direct minimisation, moves the atoms, and does some of its sums in a faster order.", "structures": "Relaxed in ωB97X-D3(BJ) and def2-TZVP (def2-SVP on C and H past 12 atoms), with core potentials beyond Kr, and with diffuse s and p functions for an anion. Differences of its forces gave the harmonic vibrations. Hirshfeld's charges and spins rest on spherical, spin-restricted Hartree–Fock atoms in their ground configurations, with fractional fillings.", "search": "A neutral's shapes, conformers and spins were searched with the learned potential OrbMol-v2, and then with DFT. Each ion was relaxed in its likely spins, first in def2-SVP, from the neutral's structure, from forms that the potential proposed and, with up to 8 atoms, from stretched and bent ones. It's the lowest form that any start reached, even if its bonds changed. Other isomers weren't searched for, and may lie lower.", "energies": "Differences of single points on those structures, with all electrons and scalar relativity (X2C), in x2c-TZVPPall with diffuse s, p and d functions (on H, x2c-TZVPall with a diffuse s). Each electronic state is the lowest found in ωB97X-D3(BJ), and the other methods start from it. Open shells are unrestricted, and so is a singlet where that was found to lower it. The main method is ωB97M-V, whose VV10 term is added after convergence, and B2GP-PLYP is a double hybrid. Each species has the spin that is lowest in ωB97M-V, unless all three other functionals put another lower. PBE0, and r²SCAN more so, tend to spread a hole or an extra electron too widely, which makes such ions too stable. An anion counts only if it holds its electron, in ωB97M-V and at its own structure, since the energy of one that doesn't depends on the basis.", "CCSD(T)": "On BHandHLYP's determinant of the same state, in x2c-QZVPPall with diffuse s to f functions (on H, x2c-TZVPPall with diffuse s and p). The empty orbitals are cut to the natural ones with fillings over about 10⁻⁴, and MP2 adds the rest. The valence is correlated, with the outer core of groups 1 to 12 and the filled d shell of groups 13 and 14. It isn't extrapolated to a complete basis.", "shared_terms": "Every method's value includes the same spin–orbit shift, from two-component X2C with Boettger's screening, in a split-valence basis, with 30% exact and 70% non-collinear Slater exchange, whose spin part is scaled where a transition metal's spin would otherwise change. In tests that scaling itself lowered a state by up to 0.14 eV (2% of an ionisation energy), and which states had it isn't recorded. The shift can also miss much of a degenerate level's lowering, which matters most in small radicals of heavy metals. Adiabatic values and thresholds are for 0 K, with the same unscaled zero-point energies. Vertical ones have none. An affinity is positive where the anion lies below the neutral.", "neutrals_whose_search_was_refined_in_PBE0-D3(BJ)_in_dft": ["Cu(vtms)", "SiMe3(vinyl)"]}, "checks_against_measurements": ["On 24 measured vertical ionisation energies of transition metals' compounds (d⁰ and d¹⁰ halides and oxides, metallocenes and two carbonyls), ωB97M-V is off by a mean of 0.22 eV (2.3%), which passes the limit of 5% that was set beforehand, as do its trends. It had no case like this one, so this counts as unchecked.", "On 23 measured adiabatic ionisation energies of transition metals' compounds (small oxides, carbonyls, Cp compounds and three monofluorides), ωB97M-V is off by a mean of 0.22 eV (2.9%), which passes the limit of 5% that was set beforehand, as do its trends. It had no case like this one, so this counts as unchecked.", "On 36 measured adiabatic electron affinities of transition metals' compounds (mostly oxides and carbonyls, with only two halides), ωB97M-V is off by a mean of 0.20 eV (9.8%), which passes the limit of 12% that was set beforehand, as do its trends. It had no case like this one, so this counts as unchecked.", "On 14 measured vertical detachment energies (two thirds of them of metal halides' closed-shell anions), ωB97M-V is off by a mean of 0.13 eV (2.7%), but that is too few to judge. It gave no value for 1 more. Its mean signed error is -2.0%, and its largest is 0.22 eV. Its differences between related molecules are 17% off, and 5 of the 5 that are clearly not zero have the right sign. The other methods' mean errors are PBE0-D3(BJ) 11.1% on 14, r²SCAN-D4 15.0% on 14, B2GP-PLYP-D3(BJ) 5.4% on 14, CCSD(T) 1.2% on 14.", "On 16 measured thresholds of dissociative ionisation (of halomethanes, three hydrides and three carbonyls), ωB97M-V is off by a mean of 0.25 eV (2.1%), which passes the limit of 3% that was set beforehand, as do its trends. It had no case like this one, so this counts as unchecked.", "Vertical affinities and the other thresholds have no check of their own."], "check_of_the_search": "120 of these molecules, of up to 25 atoms, were drawn at random and calculated again from other starts, with twice the search. Of 63 main-group ones, 59 kept their ionisation energies and adiabatic affinity within 0.05 eV (about 0.5% of an ionisation energy), and in 1 a value changed by over 0.2 eV or only one search found the ion. Of 57 with a transition metal, 54 kept their ionisation energies and adiabatic affinity within 0.05 eV (about 0.5% of an ionisation energy), and in none a value changed by over 0.2 eV or only one search found the ion.", "check_in_a_second_code": "Psi4 1.11 repeated ωB97M-V's single points for 56 small molecules drawn at random, from its own first guess and with no search for the electronic state. Of 99 adiabatic ionisation energies and affinities, 88 agree within 0.02 eV (about 0.2% of an ionisation energy, or 1% of an affinity), and 9 differ by over 0.1 eV. In 8 of those Psi4's total energies are the higher, as they would be if it stopped in a higher state. The median difference is 0.3 meV. ", "doubts": ["Some of these results are doubtful; see the notes after them."], "ionisation": {"vertical_ionisation_energy": {"eV": {"ωB97M-V": 5.81, "PBE0-D3(BJ)": 5.95, "r²SCAN-D4": 6.26, "B2GP-PLYP-D3(BJ)": 5.9, "CCSD(T)": 5.92}, "agreement": "They agree on its sign, and span 0.45 eV (8% of ωB97M-V's).", "of_which_eV": {"spin–orbit": 0.0}}, "adiabatic_ionisation_energy": {"the_ion_is": "rearranged", "eV": {"ωB97M-V": 5.32, "PBE0-D3(BJ)": 5.41, "r²SCAN-D4": 5.51, "B2GP-PLYP-D3(BJ)": 5.39, "CCSD(T)": 5.36}, "agreement": "They agree on its sign, and span 0.19 eV (4% of ωB97M-V's).", "of_which_eV": {"zero-point": 0.02, "spin–orbit": 0.0}}, "the_ion's_relaxation_from_the_neutral's_structure_in_ωB97M-V_eV": -0.5, "the_orbital_that_is_emptied_in_ωB97M-V": {"percent_on": {"Cu 4s": 85, "C 2p": 6, "beyond the free atoms' filled and partly filled shells": 7}, "rms_radius_Å": 1.9, "without_that_electron_it_is_a": "singlet"}, "notes": ["Cu(vtms)⁺ has 1 new Cu–C contact at a bonding distance (2.27 Å).", "A spectrum is unlikely to show the adiabatic value, since that form is so unlike the neutral, and a barrier may lie between them."]}, "attachment": {"vertical_electron_affinity": {"eV": {"ωB97M-V": 0.28, "PBE0-D3(BJ)": 0.33, "r²SCAN-D4": 0.43, "B2GP-PLYP-D3(BJ)": 0.31, "CCSD(T)": 0.49}, "agreement": "They agree on its sign, and span 0.21 eV (75% of ωB97M-V's).", "of_which_eV": {"spin–orbit": 0.0}}, "adiabatic_electron_affinity": {"the_ion_is": "loosely held pieces", "eV": {"ωB97M-V": 0.97, "PBE0-D3(BJ)": 0.97, "r²SCAN-D4": 0.83, "B2GP-PLYP-D3(BJ)": 0.93, "CCSD(T)": 1.03}, "agreement": "They agree on its sign, and span 0.20 eV (21% of ωB97M-V's).", "of_which_eV": {"zero-point": 0.01, "spin–orbit": 0.0}}, "anion's_vertical_detachment_energy": {"the_ion_is": "loosely held pieces", "eV": {"ωB97M-V": 1.31, "PBE0-D3(BJ)": 1.29, "r²SCAN-D4": 1.46, "B2GP-PLYP-D3(BJ)": 1.27, "CCSD(T)": 1.45}, "agreement": "They agree on its sign, and span 0.19 eV (15% of ωB97M-V's).", "of_which_eV": {"spin–orbit": 0.0}}, "the_ion's_relaxation_from_the_neutral's_structure_in_ωB97M-V_eV": -0.68, "the_extra_electron's_orbital_in_the_relaxed_anion_in_ωB97M-V": {"percent_on": {"Cu 4s": 98}, "rms_radius_Å": 2.2, "without_that_electron_it_is_a": "doublet"}, "notes": ["Cu(vtms)⁻ has 2 stretched or broken Cu–C bonds (4.19, 5.39 Å). Without the long bonds, its pieces are Cu (Hirshfeld charge -0.80) and C5H12Si (Hirshfeld charge -0.20).", "A spectrum is unlikely to show the adiabatic value, since that form is so unlike the neutral, and a barrier may lie between them.", "In the search's def2-SVP, the lowest form with the neutral's bonds is a triplet 0.3 eV higher, which may not be a minimum."]}, "breaking": {"a_threshold_is": "The least energy that an electron has to bring, for two parts at rest in their lowest forms. An ion can appear later than that, since no barrier or rate of breaking is calculated, and attachment happens only at the molecule's resonances, which aren't calculated either. A negative threshold means that the step gives out energy. To break a bond into neutrals or an ion pair, an electron usually has to excite the molecule first, which can take several eV more than the energy given. Only the breaks that are listed were calculated, and another, such as one within a ligand or the loss of H2 or HX, may need less.", "breaks": [{"parts": [{"species": "Cu", "name": "copper atom", "spins": {"Cu": "doublet", "Cu⁺": "singlet", "Cu⁻": "singlet"}, "in_ωB97M-V_eV": {"adiabatic ionisation energy": 7.7, "adiabatic electron affinity": 1.09}}, {"species": "SiMe3(vinyl)", "name": "vinyltrimethylsilane", "spins": {"SiMe3(vinyl)": "singlet", "SiMe3(vinyl)⁺": "doublet"}, "in_ωB97M-V_eV": {"adiabatic ionisation energy": 9.09}, "notes": ["No form of SiMe3(vinyl)⁻ was found that holds its electron and lies less than 1 eV above SiMe3(vinyl), in ωB97X-D3(BJ) and without zero-point energy."]}], "thresholds": [{"bond dissociation energy at 0 K": "Cu(vtms) → Cu + SiMe3(vinyl)", "eV": {"ωB97M-V": 0.37, "PBE0-D3(BJ)": 0.4, "r²SCAN-D4": 0.7, "B2GP-PLYP-D3(BJ)": 0.41, "CCSD(T)": 0.54}, "agreement": "They agree on its sign, and span 0.33 eV (89% of ωB97M-V's).", "of_which_eV": {"zero-point": -0.01, "spin–orbit": 0.0}}, {"dissociative ionisation": "e⁻ + Cu(vtms) → Cu⁺ + SiMe3(vinyl) + 2 e⁻", "eV": {"ωB97M-V": 8.07, "PBE0-D3(BJ)": 8.39, "r²SCAN-D4": 8.97, "B2GP-PLYP-D3(BJ)": 8.24, "CCSD(T)": 8.28}, "agreement": "They agree on its sign, and span 0.90 eV (11% of ωB97M-V's).", "of_which_eV": {"zero-point": -0.01, "spin–orbit": 0.0}, "dissociation_energy_of_Cu(vtms)⁺_into_these_in_ωB97M-V_eV": 2.75}, {"dissociative ionisation": "e⁻ + Cu(vtms) → Cu + SiMe3(vinyl)⁺ + 2 e⁻", "eV": {"ωB97M-V": 9.46, "PBE0-D3(BJ)": 9.3, "r²SCAN-D4": 9.47, "B2GP-PLYP-D3(BJ)": 9.56, "CCSD(T)": 9.85}, "agreement": "They agree on its sign, and span 0.55 eV (6% of ωB97M-V's).", "of_which_eV": {"zero-point": -0.09, "spin–orbit": 0.0}, "dissociation_energy_of_Cu(vtms)⁺_into_these_in_ωB97M-V_eV": 4.14}, {"dissociative attachment": "e⁻ + Cu(vtms) → Cu⁻ + SiMe3(vinyl)", "eV": {"ωB97M-V": -0.72, "PBE0-D3(BJ)": -0.69, "r²SCAN-D4": -0.54, "B2GP-PLYP-D3(BJ)": -0.66, "CCSD(T)": -0.7}, "agreement": "They agree on its sign, and span 0.18 eV (25% of ωB97M-V's).", "of_which_eV": {"zero-point": -0.01, "spin–orbit": 0.0}, "dissociation_energy_of_Cu(vtms)⁻_into_these_in_ωB97M-V_eV": 0.25}, {"ion pair": "e⁻ + Cu(vtms) → Cu⁻ + SiMe3(vinyl)⁺ + e⁻", "eV": {"ωB97M-V": 8.37, "PBE0-D3(BJ)": 8.21, "r²SCAN-D4": 8.23, "B2GP-PLYP-D3(BJ)": 8.49, "CCSD(T)": 8.61}, "agreement": "They agree on its sign, and span 0.40 eV (5% of ωB97M-V's).", "of_which_eV": {"zero-point": -0.09, "spin–orbit": 0.0}}]}], "notes": ["In ωB97M-V the lowest dissociative ionisation here is e⁻ + Cu(vtms) → Cu⁺ + SiMe3(vinyl) + 2 e⁻, at 8.07 eV. It's the lowest in the other methods too."]}, "structures": [{"species": "Cu(vtms)", "spin": "doublet", "⟨S²⟩_in_ωB97M-V": 0.75, "in_ωB97X-D3(BJ)": {"parts": [{"part": "Cu", "count": 1, "Hirshfeld_charge_e": -0.05, "Hirshfeld_spin": 0.85}, {"part": "vtms", "count": 1, "distances_Å": {"Cu–C": [2.371, 2.384]}, "Hirshfeld_charge_e": 0.05, "Hirshfeld_spin": 0.14}], "zero_point_energy_eV": 4.208, "atoms_Å": "Cu 0.000 0.000 0.000; C 1.290 -1.976 0.336; C 1.758 -1.043 1.200; Si 3.108 0.211 0.809; C 4.645 -0.298 1.748; C 3.431 0.202 -1.031; C 2.544 1.897 1.384; H 1.674 -2.052 -0.689; H 0.551 -2.731 0.630; H 1.355 -1.067 2.224; H 4.993 -1.295 1.433; H 4.456 -0.332 2.833; H 5.463 0.420 1.572; H 3.776 -0.784 -1.381; H 4.213 0.937 -1.281; H 2.524 0.472 -1.597; H 1.643 2.225 0.841; H 2.306 1.888 2.460; H 3.335 2.646 1.219"}}, {"species": "Cu(vtms)⁺", "spin": "singlet", "spins_relaxed": ["singlet", "triplet"], "starts_relaxed": {"by the learned potential": 22, "by DFT": 4}, "in_ωB97X-D3(BJ)": {"parts": [{"part": "Cu", "count": 1, "Hirshfeld_charge_e": 0.59}, {"part": "vtms", "count": 1, "distances_Å": {"Cu–C": [2.086, 2.206]}, "Hirshfeld_charge_e": 0.41}], "zero_point_energy_eV": 4.228, "atoms_Å": "Cu 0.000 0.000 0.000; C 0.749 2.028 0.438; C 1.680 1.048 0.653; Si 1.595 -0.248 2.053; C 3.295 -0.756 2.572; C 0.507 0.388 3.414; C 0.747 -1.764 1.222; H -0.031 2.250 1.180; H 0.827 2.729 -0.402; H 2.493 0.971 -0.085; H 3.247 -1.574 3.307; H 3.895 -1.101 1.716; H 3.823 0.089 3.042; H 0.426 -0.366 4.213; H 0.931 1.301 3.860; H -0.518 0.618 3.079; H 1.416 -2.283 0.518; H 0.529 -2.468 2.043; H -0.277 -1.726 0.742"}}, {"species": "Cu(vtms)⁻", "spin": "singlet", "spins_relaxed": ["singlet", "triplet"], "electronic_energies_of_other_low_spins_over_this_one_eV": {"triplet": {"ωB97M-V": 0.54, "PBE0-D3(BJ)": 0.4, "r²SCAN-D4": 0.09, "B2GP-PLYP-D3(BJ)": 0.47}}, "starts_relaxed": {"by the learned potential": 36, "by DFT": 6}, "in_ωB97X-D3(BJ)": {"parts": [{"part": "Cu", "count": 1, "Hirshfeld_charge_e": -0.8}, {"part": "vtms", "count": 1, "distances_Å": {"Cu–C": [4.191, 5.394]}, "Hirshfeld_charge_e": -0.2}], "zero_point_energy_eV": 4.195, "atoms_Å": "Cu 0.000 0.000 0.000; C 5.226 -1.335 -0.029; C 3.953 -1.336 0.389; Si 3.304 -2.293 1.859; C 1.986 -3.487 1.284; C 4.727 -3.248 2.645; C 2.584 -1.101 3.107; H 6.006 -1.917 0.481; H 5.556 -0.754 -0.900; H 3.216 -0.732 -0.160; H 1.558 -4.049 2.131; H 1.174 -2.917 0.802; H 2.388 -4.208 0.553; H 4.363 -3.819 3.516; H 5.173 -3.964 1.935; H 5.523 -2.571 2.996; H 1.770 -0.530 2.628; H 2.164 -1.639 3.974; H 3.344 -0.390 3.469"}}], "notes_on_the_results": {"doubts": ["ωB97M-V is 0.39 eV from CCSD(T) for e⁻ + Cu(vtms) → Cu + SiMe3(vinyl)⁺ + 2 e⁻, so the main value is unsure."]}, "run_times": ["ωB97X-D3(BJ) relaxations of a neutral species, with its vibrations, and its single points in four functionals and with spin–orbit coupling, and its ions at that structure, its Hartree–Fock orbitals and its dipole in small fields, in PySCF, 2 runs (18 to 19 atoms): 507 to 1,921 s each on 8 vCPUs (AMD EPYC).", "CCSD(T) in a quadruple-zeta basis, in PySCF, 6 runs (19 atoms): 888 to 11,240 s each on 32 vCPUs (AMD EPYC, Intel Xeon).", "search over the ions' shapes, conformers and spins, with the learned potential OrbMol-v2, 2 runs (18 to 19 atoms): 120 to 129 s each on 4 vCPUs (AMD EPYC).", "ωB97X-D3(BJ) relaxations of a cation, with its vibrations, and its single points in four functionals and with spin–orbit coupling, in PySCF, 2 runs (18 to 19 atoms): 427 to 990 s each on 8 vCPUs (AMD EPYC, Intel Xeon).", "ωB97X-D3(BJ) relaxations of an anion, with its vibrations, and its single points in four functionals and with spin–orbit coupling, in PySCF (19 atoms): 2,265 s on 8 vCPUs (AMD EPYC).", "ωB97X-D3(BJ) relaxations of a neutral species, with its vibrations, and its single points in four functionals and with spin–orbit coupling, and its ions at that structure, its Hartree–Fock orbitals and its dipole in small fields, in PySCF (1 atoms): 34 s on 4 vCPUs (AMD EPYC).", "CCSD(T) in a quadruple-zeta basis, in PySCF, 3 runs (1 atoms): 12 to 32 s each on 4 vCPUs (AMD EPYC).", "ωB97X-D3(BJ) relaxations of a cation, with its vibrations, and its single points in four functionals and with spin–orbit coupling, in PySCF (1 atoms): 14 s on 4 vCPUs (AMD EPYC).", "ωB97X-D3(BJ) relaxations of an anion, with its vibrations, and its single points in four functionals and with spin–orbit coupling, in PySCF (1 atoms): 33 s on 4 vCPUs (AMD EPYC).", "CCSD(T) in a quadruple-zeta basis, in PySCF, 3 runs (18 atoms): 254 to 1,486 s each on 16 vCPUs (AMD EPYC, Intel Xeon).", "ωB97X-D3(BJ) relaxations of an anion, in PySCF (18 atoms): 244 s on 8 vCPUs (AMD EPYC)."]}